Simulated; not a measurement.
{"formula": "Li2MgSi", "space_group": "P-43m", "property": "band gap under pressure", "method": {"name": "r²SCAN, from cells of slightly less and more volume with the shape and atoms relaxed, at 0 K", "program": "dft", "known_error": "In our tests of r²SCAN on nine mostly stiff crystals without moments, the gap's dE/d ln V was on average 1.0 eV from the measured one and its dE/dP 7 meV per GPa, though a soft crystal's error per GPa can be many times that."}, "notes": ["The remaining notes are on the crystal's structure and ground state.", "A real form can lie above another if it is made at high pressure or temperature. DFT can also misrank two forms, as r²SCAN puts rutile above anatase, and hcp Co above bcc."], "caution": "Some of these results are doubtful; see the notes after them.", "structure": {"cell": {"a": 6.348}, "sites": [["Li", "1a", 0, 0, 0], ["Li", "3d", 0.5, 0, 0], ["Li", "4e", 0.227, 0.227, 0.227], ["Mg", "1b", 0.5, 0.5, 0.5], ["Mg", "3c", 0, 0.5, 0.5], ["Si", "4e", 0.7526, 0.7526, 0.7526]], "relaxed_in": "r²SCAN", "starting_structure": "a calculated one from the Materials Project"}, "values": {"gap_slope_with_pressure_meV_per_GPa": 7.1, "gap_slope_with_log_volume_eV": -0.33, "least_direct_gap_slope_with_log_volume_eV": -0.44, "hydrostatic_bulk_modulus_GPa": 47.0}, "ground_state": {"method": "r²SCAN", "program": "dft", "energy_above_hull_meV_per_atom": 7, "band_gap_eV": 0.36, "magnetic_order": "none"}, "notes_on_the_results": {"notes": ["With 1% less and more volume (steps of 0.01 in ln V), and the shape and atoms relaxed, the pressure changes by +0.48 and −0.46 GPa, which is a bulk modulus of 47.0 GPa.", "The r²SCAN gap changes by +3 meV when squeezed and by −4 meV when stretched, so dE/d ln V is −0.33 eV and dE/dP is 7.1 meV per GPa.", "The least direct gap changes by +4 meV when squeezed and by −5 meV when stretched, so its dE/d ln V is −0.44 eV and its dE/dP is 9.3 meV per GPa.", "A slope of under 1 eV in the volume is within the method's error, so even its sign is unsure.", "The remaining notes are on the crystal's structure and ground state.", "The crystal lies 7 meV per atom above another structure of this formula, one from our own calculations in space group P6_3mc.", "In r²SCAN, a gap as narrow as this crystal's is often half the real one, or less."]}, "run_times": {"this_property": ["r²SCAN relaxation in a fixed cell, 3 runs (16 atoms, 256 k-points): from 7 s (1 step) to 9 s (3 steps) on 16 vCPUs (AMD EPYC), summing to 25 s.", "r²SCAN single point with band energies, 3 runs (16 atoms, 5×5×5 k-mesh, bands at 28 k-points): 12 to 16 s each on 4 vCPUs (AMD EPYC), summing to 42 s.", "Together these used 9.5 vCPU-minutes."]}}